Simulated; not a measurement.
{"formula": "CH5ClN6", "space_group": "P2_1/c", "property": "effective masses", "method": {"name": "r²SCAN+rVV10 without spin–orbit coupling or phonons, as the bare bands' conductivity masses, averaged over each edge's carriers at 300 K", "program": "The DFT code and BoltzTraP2 26.3.1"}, "notes": ["A carrier's mass is the harmonic mean over directions.", "The distance to the next band is the least at one k-point, among the states within 0.1 eV of the edge.", "Values are capped at 50 mₑ. A heavier mass is only rough, and the interpolation's noise can make it far too light.", "The remaining notes are on the crystal's structure and ground state.", "In a crystal of molecules, the gap in r²SCAN+rVV10 was typically 35 to 45% narrower than by G₀W₀ in our tests."], "values": {"electron_mass_mₑ": 3.6, "electron_masses_by_direction_mₑ": {"at 16° from [101]": 1.5, "at 3° from [10−1]": 6.0, "along b": "over 50"}, "electron_density_of_states_mass_mₑ": 4.4, "effective_density_of_conduction_states_at_300_K_per_cm3": 2.3e+20, "conduction_bottom_at": "Γ", "distance_to_the_next_conduction_band_eV": 0.0, "hole_mass_mₑ": 6.3, "hole_masses_by_direction_mₑ": {"at 4° from c": 4.4, "along b": 6.3, "at 4° from the normal to the bc plane": 11}, "hole_density_of_states_mass_mₑ": 8.1, "effective_density_of_valence_states_at_300_K_per_cm3": 5.8e+20, "valence_top_at": "Γ", "distance_to_the_next_valence_band_eV": 0.0}, "structure": {"cell": {"a": 4.747, "b": 23.804, "c": 5.794, "beta": 125.82}, "sites": [["C", "4e", 0.2525, 0.0901, 0.2745], ["H", "4e", 0.3589, 0.0406, 0.6267], ["H", "4e", 0.2436, 0.6927, 0.1021], ["H", "4e", 0.2829, 0.6194, 0.8885], ["H", "4e", 0.3599, 0.1995, 0.3307], ["H", "4e", 0.3984, 0.1763, 0.0695], ["N", "4e", 0.0264, 0.5924, 0.4927], ["N", "4e", 0.1094, 0.5268, 0.2746], ["N", "4e", 0.2038, 0.0501, 0.4109], ["N", "4e", 0.2422, 0.5525, 0.5117], ["N", "4e", 0.4467, 0.6198, 0.1077], ["N", "4e", 0.5053, 0.1755, 0.2868], ["Cl", "4e", 0.2754, 0.1981, 0.6773]], "relaxed_in": "r²SCAN+rVV10", "starting_structure": "a measured one from the Crystallography Open Database"}, "ground_state": {"method": "r²SCAN+rVV10", "program": "dft", "energy_above_hull_meV_per_atom": 292, "magnetic_order": "none"}, "notes_on_the_results": {"notes": ["Electrons, whose edge lies at Γ: 1.53 mₑ at 16° from [101], 6.04 at 3° from [10−1] and 250 along b, with a harmonic mean of 3.64. Their density-of-states mass, with all bands and valleys, is 4.38 mₑ. At the edge's own wavevector, the next band lies 0.01 eV higher. Among the states within 0.1 eV of the edge, that vertical distance falls to zero."], "on_the_method": {"known_error": "We have no test on crystals of molecules or on bands as narrow as its electrons' and holes', whose masses depend strongly on the functional, and whose real carriers often hop as small polarons."}}, "run_times": {"this_property": ["r²SCAN+rVV10 single point with band energies, 5 runs (52 atoms, 21 k-points): from 10 s (bands at 50 k-points) to 84 s (bands at 320 k-points) on 16 vCPUs, summing to 4.2 min.", "BoltzTraP2, band interpolation and Boltzmann transport (52 atoms, 12 bands, 546 irreducible k-points): 6 s on 4 vCPUs (AMD EPYC).", "Together these used 68 vCPU-minutes."]}}